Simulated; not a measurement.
{"material": "amorphous In₈₁Sn₁₉ oxide", "family": "amorphous oxide semiconductors", "design": {"base": "In", "second": "Sn", "second_percent": 19, "third": null, "third_percent": 0, "fourth": null, "fourth_percent": 0}, "nominal_atomic_percent": {"In": 31.21, "O": 61.46, "Sn": 7.32}, "method": "One cell of this glass, which learned potentials quenched from the melt and DFT then relaxed. One cell's values scatter about the glass's. Springs kept the hot anions from pairing. So fast a quench leaves more disorder than a real glass has, and the composition may really crystallise or unmix. VASP then calculated the cells in r²SCAN+rVV10 at one k-point, without spin. A cell counts as relaxed if no force is over 0.15 eV/Å. A learned potential proposes how the ions follow a strain or a field, and directions in which it slides are pinned. That can leave one cell's modulus a fifth too high. The moduli are Voigt's averages, an upper bound. Neighbours are counted within 1.32 times the cation's usual distance to its three nearest anions, and their means are over the cations. The mean bond length averages each kind of bond's median. The formation energy is from the elements' crystals and molecules, whose runs had their own cutoff and k-meshes, with no correction. The electrons' responses are plain r²SCAN's. ε∞ is from our DFT code, by perturbation theory on a 3×3×3 mesh, with the cells as VASP had relaxed them. The ions' part of κ is VASP's, with Born charges from a finite field at one k-point. The spectrum is VASP's, of independent electrons on a 3×3×3 mesh, with the empty bands raised by HSE06's shift. Tauc's line is fitted where α is 30,000 to 200,000 per cm, and no gap is given where it ends well below the cells' lowest transitions. The index is at 633 nm, from our DFT code's ε∞, with that spectrum's dispersion.", "check_against_measurements": {"summary": "Against measurements on dense films and bulk glasses of oxides and oxynitrides, this method's mean error, and its root-mean-square error in a change, were: density 1% low and 5% (45 cases); Young's modulus 18% low and 21% (29 cases); index 1% high and 3% (34 cases); dielectric constant κ 3% low and 37% (76 cases); Tauc gap 13% low and 23% (31 cases, and 1 with no value). Over amorphous materials of all sorts, they were 1% high and 2% for 50 bond lengths, and 1% high and 13% for 53 coordination numbers. No formation energy or thermal conductivity was compared. Those cases had ε∞ from VASP's finite field at one k-point, so the index and κ with our DFT code's ε∞ haven't been compared with measurements.", "properties": {"density": {"bar": "met", "least_change_taken_as_resolved": "12%"}, "Young's modulus": {"bar": "missed, with an error in a change of 21% (23% among films), against a bar of 11% and 64% for predicting no change", "least_change_taken_as_resolved": "26%"}, "refractive index": {"bar": "missed, with an error in a change of 4.1% among films, against a bar of 3.5% and 19% for predicting no change", "least_change_taken_as_resolved": "7%"}, "dielectric constant κ": {"bar": "missed, with an error in a change of 37% (45% among films), against a bar of 15% and 90% for predicting no change", "least_change_taken_as_resolved": "57%"}, "mean bond length": {"bar": "missed, with an error in a change of 2.7% among films, against a bar of 2% and 22% for predicting no change", "least_change_taken_as_resolved": "4%"}, "mean coordination number": {"bar": "missed, with an error in a change of 13% (15% among films), against a bar of 10% and 69% for predicting no change", "least_change_taken_as_resolved": "17%"}}}, "atoms_in_the_cell": {"In": 32, "O": 64, "Sn": 8}, "density_g_per_cm3": 6.663, "youngs_modulus_gpa": 93.408, "mean_coordination": 5.55, "mean_bond_length_angstrom": 2.134, "formation_energy_ev_per_atom": -1.75, "static_dielectric_constant": 15.069, "refractive_index": 2.184, "bulk_modulus_gpa": 101.01, "shear_modulus_gpa": 34.701, "electronic_dielectric_constant": 4.428, "hse06_gap_between_levels_at_gamma_ev": 1.977, "failures": [], "structure_from_the_learned_potential": {"cubic_cell_side_angstrom": 11.222, "positions_angstrom": {"In": [[1.479, 1.493, 1.006], [9.513, 5.93, 4.846], [0.212, 10.164, 10.156], [9.15, 3.562, 2.587], [8.269, 9.198, 4.647], [4.528, 9.006, 3.904], [6.999, 0.546, 2.651], [4.177, 11.03, 1.315], [10.199, 7.538, 1.978], [2.934, 5.367, 7.546], [9.982, 11.041, 1.709], [8.672, 8.091, 8.262], [7.252, 6.173, 2.261], [0.35, 6.508, 10.032], [2.74, 10.345, 7.129], [10.505, 10.466, 7.142], [5.126, 10.984, 9.106], [9.558, 0.976, 4.532], [8.664, 5.332, 10.672], [1.646, 0.188, 4.401], [7.288, 0.42, 6.81], [3.804, 6.448, 1.443], [10.533, 2.757, 10.47], [4.059, 2.32, 6.534], [9.621, 3.178, 6.951], [3.078, 8.737, 10.366], [1.614, 1.885, 8.444], [1.091, 7.779, 5.274], [1.226, 3.584, 5.078], [6.875, 9.046, 0.566], [3.226, 4.153, 10.282], [6.751, 2.458, 10.451]], "O": [[0.324, 1.695, 4.935], [8.796, 2.901, 4.708], [10.37, 7.464, 5.908], [8.939, 1.51, 2.423], [7.77, 4.383, 1.214], [10.953, 9.302, 0.912], [8.069, 10.454, 1.279], [1.001, 11.098, 8.319], [0.689, 6.762, 0.93], [6.259, 8.463, 4.916], [10.746, 4.527, 5.848], [3.83, 6.596, 10.481], [3.157, 0.581, 5.706], [5.663, 10.042, 2.433], [8.511, 7.139, 0.736], [1.804, 2.556, 10.425], [0.786, 0.101, 2.47], [7.142, 7.1, 7.144], [5.857, 7.146, 0.922], [9.895, 10.291, 3.781], [6.099, 2.113, 6.207], [7.787, 4.238, 6.778], [6.716, 1.048, 8.952], [4.934, 4.883, 2.598], [6.795, 5.356, 9.499], [2.208, 10.654, 0.251], [3.62, 1.055, 8.304], [0.69, 8.153, 3.273], [1.806, 5.261, 9.205], [0.103, 2.978, 1.767], [6.939, 8.403, 9.715], [7.737, 5.078, 3.977], [2.438, 6.165, 5.763], [5.014, 9.961, 10.937], [3.691, 8.799, 5.876], [7.506, 0.04, 4.646], [3.394, 3.33, 4.709], [5.406, 4.968, 5.59], [0.982, 9.852, 5.889], [3.852, 7.071, 3.462], [10.258, 5.375, 2.812], [5.918, 10.203, 7.31], [8.614, 9.607, 6.667], [8.628, 7.534, 3.433], [9.323, 1.038, 6.725], [3.835, 9.334, 8.568], [3.399, 1.707, 1.879], [8.562, 3.259, 10.014], [4.776, 6.773, 7.961], [10.733, 4.74, 11.095], [5.942, 1.373, 0.936], [10.852, 0.782, 11.148], [9.659, 6.507, 9.191], [10.909, 2.667, 8.453], [1.718, 4.983, 3.524], [1.195, 8.372, 9.61], [9.832, 9.686, 8.971], [2.669, 4.7, 1.002], [3.081, 8.385, 1.184], [2.179, 3.326, 7.03], [6.18, 2.494, 3.33], [4.553, 4.114, 8.159], [5.064, 3.618, 11.104], [2.984, 10.222, 3.154]], "Sn": [[5.691, 6.903, 9.988], [1.528, 9.389, 1.939], [6.852, 3.522, 4.969], [4.934, 3.016, 1.827], [5.476, 8.349, 6.782], [6.22, 5.239, 7.503], [0.762, 4.89, 1.715], [3.701, 5.265, 4.302]]}}, "structure_relaxed_by_dft": {"cubic_cell_side_angstrom": 11.207, "positions_angstrom": {"In": [[1.475, 1.504, 1.009], [9.489, 5.939, 4.86], [0.214, 10.153, 10.134], [9.166, 3.554, 2.58], [8.244, 9.192, 4.633], [4.517, 9.002, 3.9], [6.987, 0.55, 2.641], [4.178, 11.01, 1.309], [10.177, 7.53, 1.987], [2.942, 5.354, 7.537], [9.968, 11.026, 1.703], [8.659, 8.083, 8.245], [7.213, 6.156, 2.28], [0.342, 6.488, 10.02], [2.745, 10.336, 7.115], [10.491, 10.448, 7.117], [5.127, 10.948, 9.097], [9.542, 0.975, 4.526], [8.642, 5.328, 10.675], [1.646, 0.193, 4.384], [7.275, 0.419, 6.802], [3.791, 6.438, 1.448], [10.501, 2.744, 10.435], [4.058, 2.307, 6.505], [9.615, 3.173, 6.937], [3.067, 8.713, 10.346], [1.625, 1.884, 8.432], [1.108, 7.77, 5.262], [1.224, 3.59, 5.066], [6.882, 9.016, 0.57], [3.22, 4.164, 10.272], [6.711, 2.481, 10.407]], "O": [[0.324, 1.697, 4.939], [8.788, 2.909, 4.693], [10.374, 7.466, 5.911], [8.926, 1.506, 2.421], [7.76, 4.374, 1.232], [10.932, 9.286, 0.904], [8.056, 10.454, 1.255], [0.997, 11.083, 8.301], [0.688, 6.755, 0.926], [6.246, 8.428, 4.899], [10.73, 4.531, 5.839], [3.811, 6.568, 10.463], [3.178, 0.57, 5.668], [5.665, 10.026, 2.433], [8.482, 7.135, 0.746], [1.814, 2.553, 10.413], [0.782, 0.106, 2.461], [7.141, 7.073, 7.125], [5.837, 7.131, 0.92], [9.881, 10.27, 3.77], [6.095, 2.107, 6.193], [7.776, 4.217, 6.781], [6.708, 1.045, 8.93], [4.948, 4.887, 2.603], [6.778, 5.349, 9.5], [2.206, 10.642, 0.235], [3.621, 1.036, 8.282], [0.697, 8.139, 3.267], [1.794, 5.254, 9.186], [0.12, 2.977, 1.826], [6.93, 8.393, 9.693], [7.709, 5.097, 4.003], [2.454, 6.165, 5.762], [5.014, 9.927, 10.925], [3.677, 8.779, 5.868], [7.486, 0.045, 4.638], [3.396, 3.315, 4.67], [5.388, 4.962, 5.593], [0.983, 9.849, 5.863], [3.858, 7.068, 3.461], [10.246, 5.381, 2.827], [5.902, 10.178, 7.286], [8.595, 9.591, 6.65], [8.608, 7.528, 3.435], [9.311, 1.036, 6.716], [3.829, 9.303, 8.553], [3.395, 1.705, 1.879], [8.535, 3.262, 9.984], [4.766, 6.758, 7.952], [10.713, 4.712, 11.099], [5.929, 1.376, 0.92], [10.84, 0.788, 11.134], [9.632, 6.498, 9.19], [10.903, 2.659, 8.432], [1.719, 5.012, 3.533], [1.184, 8.351, 9.592], [9.812, 9.679, 8.958], [2.67, 4.678, 1.02], [3.074, 8.369, 1.18], [2.187, 3.324, 7.008], [6.171, 2.49, 3.328], [4.559, 4.091, 8.162], [5.057, 3.635, 11.099], [2.98, 10.21, 3.14]], "Sn": [[5.673, 6.9, 9.978], [1.523, 9.375, 1.93], [6.843, 3.522, 4.96], [4.924, 3.017, 1.833], [5.469, 8.322, 6.764], [6.215, 5.225, 7.502], [0.765, 4.892, 1.73], [3.702, 5.262, 4.302]]}}, "run_times": ["r²SCAN response to a field in our DFT code, 4 runs (101 to 104 atoms): 30 to 38 s each on one H100."]}